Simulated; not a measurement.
{"formula": "Ba2FeNi2N2", "space_group": "Cmce", "property": "altermagnetism and spin splitting", "method": {"name": "r²SCAN", "program": "dft", "known_error": "Its classing of a given order agreed with a second analysis for all 137 antiferromagnets in our tests, so it is as sure as the calculated order and structure."}, "notes": ["These values belong to the calculated collinear order, which may well not be the real one, and another order would have others.", "The remaining notes are on the crystal's structure and ground state.", "r²SCAN can give a metal moments that are too large, or that the real one lacks, and can choose the wrong order."], "caution": "The crystal's structure or ground state is in some doubt; see the notes after the results.", "values": {"is_altermagnet": false, "largest_spin_moment_within_a_sphere_μB": 2.45, "best_other_order_less_best_altermagnet_meV_per_magnetic_atom": -23}, "structure": {"cell": {"a": 7.121, "b": 10.426, "c": 7.506}, "sites": [["Ba", "8f", 0, 0.1663, 0.4126], ["Fe", "4a", 0, 0, 0], ["Ni", "8e", 0.25, 0.4239, 0.25], ["N", "8f", 0, 0.0745, 0.7733]], "relaxed_in": "r²SCAN", "starting_structure": "a calculated one, made by putting other elements into a structure from the Materials Project or the Crystallography Open Database and relaxing it with the learned potential PET-OMat"}, "ground_state": {"method": "r²SCAN", "program": "dft", "energy_above_hull_meV_per_atom": 64, "magnetic_order": "antiferromagnetic"}, "notes_on_the_results": {"notes": ["In the calculated order, spins are parallel out to 5.17 Å, and opposed in all of the Fe–Fe pairs at 6.31 Å and in all at 6.42 Å. The real crystal's pattern can be another.", "It isn't an altermagnet, since a translation takes one spin's atoms to the other's, which makes the two spins' bands the same at every k-point. Of the orders that were searched, the best altermagnet lies 23 meV per Fe higher. That compares the best order of each sort on the structure and k-points of the search's rougher runs, and so leaves out what each gains by relaxing.", "The remaining notes are on the crystal's structure and ground state.", "The crystal's relaxation began in space group Aea2 with 14 atoms in the primitive cell, and ended within 0.03 Å of the higher symmetry of space group Cmce.", "Without a U, r²SCAN may turn an insulating nitride with moments into a metal: in our tests HSE06 opened a gap of over 0.3 eV in 12 of 40 such metals."]}}